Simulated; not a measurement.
{"formula": "Mg2SiO4", "space_group": "Pnma", "property": "relaxed structure and ground state", "method": {"name": "RPBE", "program": "dft", "in_general": "The crystal is relaxed with density functional theory in a plane-wave PAW code, using RPBE, a GGA functional, with spin. DFT starts from a learned potential's guess (PET-MAD or PET-OMat) where that lies near the starting structure, and from the starting structure too where the guess goes far. A few collinear magnetic orders are tried wherever a moment survives, and the relaxation keeps the starting symmetry unless such an order lowers it. All this is at 0 K, for perfectly ordered crystals, without zero-point energy, spin–orbit coupling, a Hubbard U or long-range dispersion forces."}, "structure": {"cell": {"a": 10.46, "b": 6.116, "c": 4.841}, "sites": [["Mg", "4a", 0, 0, 0], ["Mg", "4c", 0.222, 0.25, 0.4925], ["Si", "4c", 0.4067, 0.25, 0.9248], ["O", "4c", 0.0523, 0.25, 0.7227], ["O", "4c", 0.4085, 0.25, 0.2636], ["O", "8d", 0.1622, 0.5343, 0.2778]], "relaxed_in": "RPBE", "starting_structure": "a measured one from the Crystallography Open Database", "before_relaxation": {"space_group": "Pnma", "cell": {"a": 10.201, "b": 5.983, "c": 4.755}, "sites": [["Mg", "4a", 0, 0, 0], ["Mg", "4c", 0.2227, 0.25, 0.4915], ["Si", "4c", 0.406, 0.25, 0.9264], ["O", "4c", 0.0531, 0.25, 0.7211], ["O", "4c", 0.4084, 0.25, 0.2653], ["O", "8d", 0.1627, 0.5332, 0.2778]]}}, "values": {"volume_Å3_per_atom": 11.06, "density_g_per_cm3": 3.02, "formation_energy_eV_per_atom": -2.645, "band_gap_eV": 4.63, "least_direct_gap_eV": 4.63, "magnetic_order": "none"}, "measured": ["Measured at an unlisted temperature: a = 10.201 Å, b = 5.983 Å and c = 4.755 Å (Yamazaki and Toraya, Journal of Applied Crystallography, 1999; COD 9014297). The relaxed volume is 6.7% larger. In the measured cell, the relaxed fractional coordinates put every atom within 0.02 Å of its measured place."], "notes_on_the_results": {"notes": ["Relaxed Mg₂SiO₄: space group Pnma, 28 atoms in the primitive cell, 11.06 Å³ per atom, 3.02 g/cm³", "Neighbours: Mg1 has 6 O (2 at 2.11, 2 at 2.14 and 2 at 2.18 Å) [MgO₆ octahedron, angles 75 to 105°]. Mg2 has 6 O at 2.10 to 2.26 Å [MgO₆ octahedron, angles 71 to 110°]. Si has 4 O (1 at 1.64, 2 at 1.66 and 1 at 1.68 Å) [SiO₄ tetrahedron, angles 102 to 116°]. O1 has 1 Si at 1.68 Å and 3 Mg (1 at 2.10 and 2 at 2.11 Å). O2 has 1 Si at 1.64 Å and 3 Mg (2 at 2.14 and 1 at 2.24 Å). O3 has 1 Si at 1.66 Å and 3 Mg (1 at 2.12, 1 at 2.18 and 1 at 2.26 Å). The shortest Mg–Si distance is 2.74 Å, Mg–Mg 3.06 Å and Si–Si 3.70 Å.", "Formation energy: −2.645 eV per atom, from hcp Mg (space group P6_3/mmc), Si (space group Fd-3m) and O₂ molecules.", "Magnetism: no moments survive from a start with parallel spins.", "Band gap (RPBE): 4.63 eV, direct, at Γ."]}, "run_times": {"this_calculation": ["RPBE single point, 2 runs (28 atoms): 17 s (120 k-points) and 28 s (36 k-points, spin-polarised) on 4 vCPUs (Intel Xeon).", "RPBE relaxation (28 atoms, 36 k-points, 7 steps): 75 s on 4 vCPUs (Intel Xeon).", "RPBE single point with band energies (28 atoms, 36 k-points, bands at 72 k-points): 7 s on 16 vCPUs (AMD EPYC).", "RPBE single point with band energies (28 atoms, 36 k-points, bands at 4 k-points): 12 s on 4 vCPUs (Intel Xeon).", "Together these used 11 vCPU-minutes."]}}